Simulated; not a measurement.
{"formula": "ZrVSn", "space_group": "P4/nmm", "property": "magnetocrystalline anisotropy and orbital moments", "method": {"name": "r²SCAN with spin–orbit coupling, in the projected form, by second variation, summed by tetrahedra", "program": "dft", "known_error": "On 20 ferromagnetic metals in our tests, given their measured structures and orders, it had the measured easy direction for 16 and the anisotropy constant within a factor of two for 10, but another order can reverse its sign. r²SCAN has no unique form for spins that can tilt. On 60 random magnets with small cells, in the DFT code but with smearing, older PAW data and coarser k-meshes, the spin–orbit part in its multicollinear form, which we trust less, differed from the projected form's by a median of 21%, and had the other sign for 6. In the projected form, second variation came within 10% of self-consistent runs for 56 of the 58 of those that had both."}, "notes": ["In the calculated order, spins are opposed in all of the V–V pairs at 2.78 Å and in none at 3.94 Å. The real crystal's pattern can be another.", "The anisotropy is for 0 K, and includes the dipolar energy. We haven't tested the orbital moments against measurements.", "The remaining notes are on the crystal's structure and ground state.", "r²SCAN's large moments on V made several metals' volumes over 5% too large in our tests."], "caution": "The crystal's structure or ground state is in some doubt; see the notes after the results.", "values": {"anisotropy_constant_MJ_per_m3": 0.27, "anisotropy_energy_meV_per_magnetic_atom": 0.1, "easy_axis": "c", "direction_is_clear_of_the_k_point_error": true, "orbital_moments_μB": {"spins along c": {"V": -0.033}, "spins along a": {"V": -0.034}}}, "structure": {"origin_choice": 2, "cell": {"a": 3.936, "c": 7.749}, "sites": [["Zr", "2c", 0.25, 0.25, 0.3652], ["V", "2a", 0.75, 0.25, 0], ["Sn", "2c", 0.25, 0.25, 0.7473]], "relaxed_in": "r²SCAN", "starting_structure": "a calculated one from the Alexandria database"}, "ground_state": {"method": "r²SCAN", "program": "dft", "energy_above_hull_meV_per_atom": 64, "magnetic_order": "antiferromagnetic"}, "notes_on_the_results": {"notes": ["Spin–orbit coupling is added to the collinear state by second variation. In r²SCAN the spin moments within atomic spheres are V ±1.71 μB.", "The easy axis is c. Spins at right angles to it, along a, cost 0.101 meV per magnetic atom more, so K = 0.270 MJ/m³, to within about 0.006 from the k-points and how they are summed.", "In meV per magnetic atom, the energy along a less that along c is made of +0.086 from spin–orbit coupling in second variation with smearing, −0.001 from removing the smearing and +0.017 from the dipolar fields between the atoms (without a sample's shape). Half the change in each element's spin–orbit energy is Zr +0.005, V +0.054, Sn +0.030. That splits what two elements cause together equally between them, and would add up to the first part if second order were exact.", "Orbital moments are means over a site's atoms, projected on orthogonalised (Löwdin) atomic orbitals, in second variation, and positive where parallel to the atom's spin.", "The dipolar part is summed over the spin density of the run without spin–orbit coupling. It leaves out each atom's field on itself, taking an atom to be all the points that lie nearest to it. With touching spheres as the atoms, it would be +0.018 meV per magnetic atom, in place of +0.017.", "In its projected form, r²SCAN sees the spin density only along the direction that is being tested, so a tilt of the spins away from that direction has no exchange field.", "The finest k-mesh has 1,600 points. The directions' energies are summed on it by tetrahedra, which have no smearing but converge more slowly with the k-mesh. The density, the spin and orbital moments and the elements' shares have a Gaussian smearing of 0.1 eV. The PAW data and the cutoff, of 429 eV, are the defaults of the DFT code.", "The remaining notes are on the crystal's structure and ground state.", "Another structure of this formula, one built by analogy with a form of ZrVGe, in space group I4/mmm, lies 11 meV per atom below the crystal.", "Only some starts reach its moments, and DFT often gives such a metal moments that the real one lacks, so this one's may not be real."]}, "run_times": {"this_property": ["r²SCAN single point (12 atoms, 200 k-points, spin-polarised): 25 s on 4 vCPUs (Intel Xeon).", "NumPy and SciPy, dipolar sum over the spin density: 8 s on 4 vCPUs (Intel Xeon).", "r²SCAN single point with force-theorem magnetic anisotropy, continued from the converged state (12 atoms, 200 k-points, 1,600-point k-mesh for the non-self-consistent bands, spin-polarised): 4.9 min on 4 vCPUs (Intel Xeon).", "Together these used 22 vCPU-minutes."]}}